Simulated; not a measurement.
{"material": "amorphous Al₆₁Ti₁₇Zr₁₅Si₇ oxide", "family": "amorphous high-κ oxides", "design": {"base": "Al", "second": "Ti", "second_percent": 17, "third": "Si", "third_percent": 7, "fourth": "Zr", "fourth_percent": 15, "nitrogen": 0}, "nominal_atomic_percent": {"Al": 22.63, "O": 62.89, "Si": 2.6, "Ti": 6.31, "Zr": 5.57}, "method": "One cell of this glass, which learned potentials quenched from the melt and DFT then relaxed. One cell's values scatter about the glass's. Springs kept the hot anions from pairing. So fast a quench leaves more disorder than a real glass has, and the composition may really crystallise or unmix. VASP then calculated the cells in r²SCAN+rVV10 at one k-point, without spin. A cell counts as relaxed if no force is over 0.15 eV/Å. A learned potential proposes how the ions follow a strain or a field, and directions in which it slides are pinned. That can leave one cell's modulus a fifth too high. The moduli are Voigt's averages, an upper bound. Neighbours are counted within 1.32 times the cation's usual distance to its three nearest anions, and their means are over the cations. The mean bond length averages each kind of bond's median. The formation energy is from the elements' crystals and molecules, whose runs had their own cutoff and k-meshes, with no correction. The electrons' responses are plain r²SCAN's. The spectrum is of independent electrons on a finer mesh, with the empty bands raised by HSE06's shift. Tauc's line is fitted where α is 30,000 to 200,000 per cm, and no gap is given where it ends well below the cells' lowest transitions. The index is at 633 nm, from ε∞ in a finite field, with that spectrum's dispersion.", "check_against_measurements": {"summary": "Against measurements on dense films and bulk glasses of oxides and oxynitrides, this method's mean error, and its root-mean-square error in a change, were: density 1% low and 5% (45 cases); Young's modulus 18% low and 21% (29 cases); index 1% high and 3% (34 cases); dielectric constant κ 3% low and 37% (76 cases); Tauc gap 13% low and 23% (31 cases, and 1 with no value). Over amorphous materials of all sorts, they were 1% high and 2% for 50 bond lengths, and 1% high and 13% for 53 coordination numbers. No formation energy or thermal conductivity was compared.", "properties": {"density": {"bar": "met", "least_change_taken_as_resolved": "12%"}, "Young's modulus": {"bar": "missed, with an error in a change of 21% (23% among films), against a bar of 11% and 64% for predicting no change", "least_change_taken_as_resolved": "26%"}, "refractive index": {"bar": "missed, with an error in a change of 4.1% among films, against a bar of 3.5% and 19% for predicting no change", "least_change_taken_as_resolved": "7%"}, "dielectric constant κ": {"bar": "missed, with an error in a change of 37% (45% among films), against a bar of 15% and 90% for predicting no change", "least_change_taken_as_resolved": "57%"}, "Tauc gap": {"bar": "missed, with an error in a change of 23%, against a bar of 9% and 39% for predicting no change", "least_change_taken_as_resolved": "26%"}, "mean bond length": {"bar": "missed, with an error in a change of 2.7% among films, against a bar of 2% and 22% for predicting no change", "least_change_taken_as_resolved": "4%"}, "mean coordination number": {"bar": "missed, with an error in a change of 13% (15% among films), against a bar of 10% and 69% for predicting no change", "least_change_taken_as_resolved": "17%"}}}, "atoms_in_the_cell": {"Al": 22, "O": 61, "Si": 3, "Ti": 6, "Zr": 5}, "density_g_per_cm3": 3.707, "youngs_modulus_gpa": 164.686, "mean_coordination": 5.056, "mean_bond_length_angstrom": 1.885, "formation_energy_ev_per_atom": -3.285, "static_dielectric_constant": 12.454, "refractive_index": 1.893, "tauc_gap_ev": 4.148, "bulk_modulus_gpa": 134.471, "shear_modulus_gpa": 63.542, "electronic_dielectric_constant": 3.477, "hse06_gap_between_levels_at_gamma_ev": 4.125, "failures": [], "structure_from_the_learned_potential": {"cubic_cell_side_angstrom": 10.246, "positions_angstrom": {"Al": [[8.246, 7.715, 5.971], [6.112, 3.543, 6.083], [3.342, 4.796, 4.419], [1.123, 4.842, 1.596], [8.862, 9.773, 3.442], [1.425, 9.612, 4.131], [7.914, 1.871, 8.033], [8.307, 1.359, 5.284], [3.274, 0.374, 6.724], [10.028, 3.356, 9.409], [0.097, 10.05, 6.553], [5.025, 6.526, 2.362], [7.717, 6.893, 8.928], [9.452, 2.976, 3.051], [1.018, 4.149, 6.479], [8.456, 5.27, 1.016], [7.36, 7.764, 2.634], [0.908, 6.745, 5.883], [5.693, 0.706, 4.547], [7.218, 4.709, 3.721], [0.511, 7.94, 8.309], [8.541, 4.706, 6.75]], "O": [[1.211, 7.754, 4.488], [3.966, 6.315, 3.735], [9.137, 1.481, 2.126], [1.935, 5.18, 3.177], [2.933, 1.153, 8.321], [6.954, 8.693, 6.562], [1.621, 2.846, 5.476], [1.172, 2.438, 10.0], [9.013, 2.819, 4.686], [9.308, 7.645, 9.31], [9.868, 8.202, 6.588], [8.16, 9.336, 1.785], [8.712, 2.208, 9.593], [3.771, 9.32, 9.876], [4.637, 9.621, 7.343], [6.458, 8.068, 9.275], [5.809, 0.074, 0.641], [1.657, 6.924, 7.478], [8.968, 0.992, 6.935], [0.81, 6.757, 1.83], [0.771, 3.116, 2.225], [8.509, 4.391, 2.552], [2.862, 8.966, 3.167], [9.827, 0.076, 4.845], [6.61, 6.207, 3.157], [7.427, 0.449, 4.008], [0.315, 9.51, 2.647], [1.837, 10.015, 5.897], [7.31, 4.724, 5.432], [2.564, 0.647, 1.061], [2.291, 5.174, 0.266], [1.574, 7.939, 9.926], [9.952, 4.678, 0.348], [0.288, 10.235, 0.298], [0.868, 9.7, 8.178], [1.796, 1.086, 3.524], [6.028, 3.448, 3.526], [4.741, 7.142, 6.429], [6.474, 1.813, 5.772], [9.875, 3.791, 7.696], [4.531, 4.329, 5.853], [7.342, 5.331, 9.86], [2.209, 4.162, 7.839], [6.61, 2.752, 0.991], [7.265, 3.457, 7.527], [8.434, 6.944, 1.45], [4.194, 2.89, 0.596], [2.251, 5.451, 5.679], [4.711, 4.195, 8.652], [3.837, 1.376, 5.365], [5.104, 9.33, 4.841], [10.012, 5.382, 5.842], [3.444, 3.178, 3.544], [5.678, 8.182, 2.159], [8.307, 8.088, 4.157], [3.452, 7.267, 1.404], [5.153, 5.128, 1.261], [4.926, 0.986, 2.892], [8.019, 6.373, 7.269], [3.828, 6.694, 9.074], [6.916, 0.66, 8.842]], "Si": [[2.626, 2.097, 4.496], [5.385, 8.589, 6.222], [2.765, 6.731, 10.244]], "Ti": [[2.247, 7.045, 3.101], [5.597, 9.58, 9.142], [4.956, 2.711, 2.318], [2.049, 10.116, 9.604], [0.889, 1.211, 1.694], [5.754, 4.172, 10.167]], "Zr": [[7.633, 1.008, 0.69], [3.636, 5.728, 7.317], [9.976, 8.263, 1.011], [2.952, 3.03, 9.268], [4.181, 9.496, 1.727]]}}, "structure_relaxed_by_dft": {"cubic_cell_side_angstrom": 10.24, "positions_angstrom": {"Al": [[8.241, 7.714, 5.964], [6.105, 3.541, 6.086], [3.336, 4.793, 4.417], [1.124, 4.843, 1.602], [8.851, 9.778, 3.429], [1.414, 9.605, 4.133], [7.904, 1.877, 8.032], [8.305, 1.349, 5.283], [3.269, 0.377, 6.724], [10.023, 3.356, 9.408], [0.092, 10.044, 6.554], [5.021, 6.522, 2.348], [7.715, 6.892, 8.926], [9.446, 2.973, 3.06], [1.009, 4.15, 6.478], [8.455, 5.264, 1.021], [7.36, 7.754, 2.632], [0.905, 6.746, 5.878], [5.687, 0.719, 4.54], [7.211, 4.699, 3.721], [0.513, 7.931, 8.306], [8.526, 4.709, 6.749]], "O": [[1.215, 7.756, 4.488], [3.966, 6.313, 3.731], [9.135, 1.467, 2.148], [1.943, 5.173, 3.171], [2.933, 1.153, 8.321], [6.953, 8.7, 6.554], [1.616, 2.844, 5.478], [1.168, 2.434, 9.999], [9.005, 2.817, 4.695], [9.304, 7.642, 9.306], [9.866, 8.196, 6.586], [8.153, 9.326, 1.777], [8.71, 2.205, 9.591], [3.772, 9.309, 9.872], [4.628, 9.611, 7.333], [6.457, 8.062, 9.275], [5.807, 0.079, 0.634], [1.658, 6.914, 7.477], [8.962, 0.989, 6.941], [0.82, 6.756, 1.839], [0.764, 3.121, 2.223], [8.501, 4.38, 2.55], [2.847, 8.96, 3.152], [9.812, 0.073, 4.845], [6.606, 6.192, 3.138], [7.416, 0.456, 3.998], [0.31, 9.506, 2.647], [1.831, 10.016, 5.893], [7.294, 4.728, 5.431], [2.566, 0.649, 1.054], [2.293, 5.157, 0.266], [1.577, 7.92, 9.923], [9.951, 4.683, 0.348], [0.297, 10.23, 0.294], [0.872, 9.688, 8.174], [1.793, 1.085, 3.519], [6.039, 3.423, 3.522], [4.743, 7.134, 6.411], [6.47, 1.809, 5.778], [9.862, 3.794, 7.696], [4.522, 4.321, 5.842], [7.341, 5.337, 9.862], [2.195, 4.165, 7.842], [6.61, 2.76, 0.979], [7.258, 3.464, 7.532], [8.447, 6.935, 1.46], [4.201, 2.874, 0.591], [2.244, 5.447, 5.674], [4.71, 4.181, 8.642], [3.839, 1.374, 5.361], [5.1, 9.331, 4.825], [10.002, 5.382, 5.84], [3.441, 3.176, 3.544], [5.68, 8.179, 2.156], [8.299, 8.084, 4.156], [3.462, 7.25, 1.402], [5.14, 5.118, 1.259], [4.919, 0.992, 2.889], [8.009, 6.376, 7.267], [3.841, 6.678, 9.068], [6.892, 0.672, 8.828]], "Si": [[2.622, 2.096, 4.497], [5.383, 8.587, 6.209], [2.77, 6.718, 10.234]], "Ti": [[2.255, 7.052, 3.096], [5.596, 9.575, 9.131], [4.941, 2.72, 2.315], [2.057, 10.104, 9.596], [0.896, 1.211, 1.695], [5.757, 4.171, 10.152]], "Zr": [[7.627, 1.015, 0.694], [3.631, 5.726, 7.305], [9.973, 8.262, 1.014], [2.946, 3.037, 9.269], [4.193, 9.497, 1.728]]}}, "run_times": ["melt and quench on the learned potential PET-MAD-S 1.6 (with VASP's single points, to correct its pressure), 6 runs (97 to 100 atoms): 2,887 to 11,517 s each on 4 vCPUs (AMD EPYC, Intel Xeon).", "r²SCAN+rVV10 relaxation in VASP, 6 runs (97 to 100 atoms): 304 to 870 s each on 16 vCPUs (AMD EPYC, Intel Xeon).", "r²SCAN response to a field in VASP, 4 runs (97 to 100 atoms): 552 to 1,126 s each on 16 vCPUs (AMD EPYC, Intel Xeon).", "r²SCAN+rVV10 force constants in VASP, 4 runs (97 to 100 atoms): 530 to 852 s each on 16 vCPUs (AMD EPYC).", "r²SCAN+rVV10 elastic constants in VASP, 6 runs (97 to 100 atoms): 561 to 1,998 s each on 16 vCPUs (AMD EPYC, Intel Xeon).", "HSE06 levels in VASP, 4 runs (97 to 100 atoms): 110 to 210 s each on 16 vCPUs (AMD EPYC, Intel Xeon).", "r²SCAN optical spectrum in VASP, 4 runs (97 to 100 atoms): 545 to 1,011 s each on 16 vCPUs (AMD EPYC, Intel Xeon)."]}